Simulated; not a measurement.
{"formula": "ZrGeMoO6", "space_group": "P4_2nm", "property": "effective masses", "method": {"name": "r²SCAN+U without spin–orbit coupling or phonons, as the bare bands' conductivity masses, averaged over each edge's carriers at 300 K", "program": "The DFT code and BoltzTraP2 26.3.1"}, "notes": ["A carrier's mass is the harmonic mean over directions.", "The distance to the next band is the least at one k-point, among the states within 0.1 eV of the edge.", "The moments are held in their order, which a real crystal may have lost at 300 K. Another order, even of nearly the same energy, can halve or double a heavy mass.", "These masses can depend strongly on the U, and with the same U two codes differed by a quarter in one of our tests. Real carriers in such a crystal may hop as small polarons, which are left out.", "The remaining notes are on the crystal's structure and ground state.", "The gap in r²SCAN+U may be too narrow, but a U on Mo or W can also open a gap in a crystal that is really a metal.", "r²SCAN+U can choose the wrong magnetic order, or give one to a crystal that really has none."], "caution": "Some of these results are doubtful; see the notes after them.", "structure": {"cell": {"a": 4.662, "c": 9.286}, "sites": [["Zr", "2a", 0, 0, 0], ["Ge", "2a", 0, 0, 0.3377], ["Mo", "2a", 0, 0, 0.6719], ["O", "4c", 0.1856, 0.1856, 0.4945], ["O", "4c", 0.1943, 0.1943, 0.1827], ["O", "4c", 0.2125, 0.2125, 0.8356]], "relaxed_in": "r²SCAN+U (U = 2.7 eV on Mo)", "starting_structure": "a calculated one from the Alexandria database"}, "values": {"electron_mass_mₑ": 6.6, "electron_masses_by_direction_mₑ": {"in the ab plane": 5.0, "along c": 18}, "electron_density_of_states_mass_mₑ": 14, "effective_density_of_conduction_states_at_300_K_per_cm3": 1.3e+21, "distance_to_the_next_conduction_band_of_its_spin_eV": 0.0, "hole_mass_mₑ": 10, "hole_masses_by_direction_mₑ": {"in the ab plane": 8.4, "along c": 20}, "hole_density_of_states_mass_mₑ": 16, "effective_density_of_valence_states_at_300_K_per_cm3": 1.6e+21, "distance_to_the_next_valence_band_of_its_spin_eV": 0.0}, "ground_state": {"method": "r²SCAN+U", "program": "dft", "energy_above_hull_meV_per_atom": 95, "magnetic_order": "antiferromagnetic"}, "notes_on_the_results": {"notes": ["The magnetic cell is twice as large as the crystal's primitive cell. That folds the bands, so the next band can be the same one, brought from another wavevector."], "on_the_method": {"known_error": "We have no test on magnets or on bands as narrow as its electrons' and holes', whose masses depend strongly on the functional and the U, and whose real carriers often hop as small polarons."}}, "run_times": {"this_property": ["r²SCAN+U single point with band energies, 7 runs (36 atoms, 100 k-points, spin-polarised): from 27 s (bands at 2 k-points) to 5.0 min (bands at 320 k-points) on 16 vCPUs (AMD EPYC), summing to 16 min.", "BoltzTraP2, band interpolation and Boltzmann transport (36 atoms, 8 bands, 242 irreducible k-points): 6 s on 4 vCPUs (AMD EPYC).", "Together these used 4.2 vCPU-hours."]}}